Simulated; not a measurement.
{"formula": "BaCuSeF", "space_group": "P4/nmm", "property": "relaxed structure and formation energy", "method": {"name": "r²SCAN", "program": "dft", "known_error": "On compounds other than oxides and halides in our tests, it missed measured formation enthalpies by 0.06 eV per atom and volumes by 1.6% on average. Its competing phases and elements may have used one too. Put on one zero, their energies agreed within 0.13 meV per atom in nine of ten, but about one magnetic run in fifty ended in another state."}, "notes": ["A learned potential took the relaxation's first steps, and DFT finished it. No distortion of lower symmetry was looked for, except any that an order of spins or orbitals brings, so the crystal may be unstable against one.", "The hull is built from a list of measured and predicted phases of these elements, in the same method. Most of those were relaxed by a learned potential and then loosely by DFT, which in a few left the potential's cell as it was.", "In our tests the cohesive energies of 22 transition metals missed by 0.4 eV per atom on average, and a compound carries its elements' errors in proportion.", "The formation energy is relative to bcc Ba, fcc Cu, trigonal Se and F₂ molecules.", "Our list of phases has no other structure of this formula, so none was compared.", "r²SCAN puts Cu's and Ag's filled d levels too high, so such a compound's gap is typically 0.6 to 1.1 eV too narrow, and can close."], "structure": {"origin_choice": 2, "cell": {"a": 4.221, "c": 9.17}, "sites": [["Ba", "2c", 0.25, 0.25, 0.3288], ["Cu", "2a", 0.75, 0.25, 0], ["Se", "2c", 0.25, 0.25, 0.8483], ["F", "2b", 0.75, 0.25, 0.5]], "relaxed_in": "r²SCAN", "before_relaxation": {"source": "a calculated one from the Materials Project", "space_group": "P4/nmm", "origin_choice": 2, "cell": {"a": 4.264, "c": 9.247}, "sites": [["Ba", "2c", 0.25, 0.25, 0.3276], ["Cu", "2a", 0.75, 0.25, 0], ["Se", "2c", 0.25, 0.25, 0.8488], ["F", "2b", 0.75, 0.25, 0.5]]}}, "values": {"formation_energy_eV_per_atom": -2.252, "energy_above_hull_meV_per_atom": 0, "cohesive_energy_eV_per_atom": 4.59, "band_gap_eV": 1.73, "gap_is_direct": true, "least_direct_gap_eV": 1.73, "density_g_per_cm3": 6.07, "volume_Å3_per_atom": 20.43, "magnetic_order": "none", "dimensions_of_bonding": 3, "is_polar": false, "nearest_neighbours_Å": {"Cu–Se": 2.53, "Ba–F": 2.63}, "neighbours": {"Ba": "4 F at 2.63 Å and 4 Se at 3.40 Å [BaF₄Se₄ square antiprism]", "Cu": "4 Se at 2.53 Å and 4 Cu at 2.99 Å [CuSe₄ tetrahedron]", "Se": "4 Cu at 2.53 Å and 4 Ba at 3.40 Å", "F": "4 Ba at 2.63 Å"}, "shortest_distances_of_other_pairs_Å": {"Ba–Cu": 3.68}, "lowest_mixture_of_other_formulas": [{"formula": "BaF2", "space_group": "Fm-3m", "share_of_atoms": 0.375, "formation_energy_eV_per_atom": -4.183, "structure_is_from": "the Materials Project"}, {"formula": "Cu3Se2", "space_group": "P-42_1m", "share_of_atoms": 0.312, "formation_energy_eV_per_atom": -0.191, "structure_is_from": "the Materials Project"}, {"formula": "BaSe", "space_group": "Fm-3m", "share_of_atoms": 0.25, "formation_energy_eV_per_atom": -2.389, "structure_is_from": "the Materials Project"}, {"formula": "Cu", "share_of_atoms": 0.062}], "energy_above_that_mixture_meV_per_atom": -26}, "measured": ["The measured optical gap is 3 eV, at about 300 K, taken here to be of the form with space group P4/nmm (quoted by Woods-Robinson et al., arXiv:1910.08153, 2019).", "Measured: band gap 3.0 eV (298 K, bulk sample, undoped).", "Measured: band gap 3.0 eV (optical measurement).", "Measured: band gap 3.0 eV (P4/nmm, 298 K, bulk, undoped).", "Measured: optical gap 3.0 eV (at about 300 K)."], "notes_on_the_results": {"notes": ["Through its 4 Se and 4 F, Ba shares faces with 4 Ba, edges with 4 Ba and 4 Cu, and corners with 4 Ba and 8 Cu. Through its 4 Se, Cu shares edges with 4 Ba and 4 Cu, and corners with 8 Ba and 4 Cu (Cu–Se–Cu 113°).", "The relaxed crystal is itself among the listed phases, one from the Materials Project, and the Materials Project or the COD lists a sample in its space group.", "No moments survive from a start with parallel spins.", "The band gap is direct, at Γ."]}, "run_times": {"relaxation_and_ground_state": ["r²SCAN single point, 2 runs (8 atoms): 10 s (256 k-points) and 14 s (64 k-points, spin-polarised) on 4 vCPUs (AMD EPYC).", "r²SCAN relaxation (8 atoms, 64 k-points, 4 steps): 8 s on 4 vCPUs (AMD EPYC).", "r²SCAN single point with band energies, 2 runs (8 atoms, 64 k-points): 8 s (bands at 3 k-points) and 15 s (bands at 58 k-points) on 4 vCPUs (AMD EPYC).", "Together these used 3.7 vCPU-minutes."]}}